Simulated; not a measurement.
{"subject": "A step of wet etching: the Ge–Si bond of Ge(GeH₃)(SiH₃)(OH)–SiH₃, attacked in water by HO₂⁻, as an oxidant, with 3 further water molecules", "context": "The cluster is a free molecule that stands for one site of SiGe, with no lattice to hold it. The etchant is met in the SC-1 clean. Clusters and etchants are crossed systematically, so this needn't be a workable etch, and one step's rate isn't a film's etch rate.", "cluster_smiles": "[OH][Ge:1]([SiH3])([GeH3])[SiH3:2]", "etchant_smiles": "[O-:3][OH:4]", "numbered_atoms": "1 is the centre, 2 leaves it, and 3 or an atom like it attacks, and parts from 4. Protons on N, O, S and halogens are free to move, so the names are of the starting forms.", "total_charge": -1, "method": {"search": "A learned potential (OrbMol-v2), with a correction for the solvent that we fitted to DFT, searched at random for the complexes, intermediates and saddles, with protons passing directly or by way of the other molecules. It kept only paths on which the named etchant breaks the named bond, though a water may bind the centre too, and which leave the cluster's other bonds whole. So an attack by another of the molecules, on another bond or on a capping group may be faster. Most of that search ran on a quicker network that we taught to copy the potential, which then refined the lowest. A further search sought only a 1,2-shift, in which the oxidant's O binds one end of the bond, and the other end moves on to it as the oxidant splits. All structures are closed shells, so no path by way of radicals, or of the solid's own electrons and holes, was searched.", "structures_and_vibrations": "B3LYP-D4 in PySCF, in a C-PCM continuum of water with SMD's radii (but at least 2 Å for metals), then converged the lowest candidates, followed each saddle downhill to both its ends by relaxations in short steps, and gave the vibrations, by differences of its forces. Its basis is def2-SVP on H to F, and def2-TZVP on heavier atoms without the main groups' f functions, with diffuse functions on N, chalcogens and halogens. Every structure, vibration and energy here is from DFT or beyond. ", "energies": "Final energies are single points by PySCF, in the def2-TZVPD basis with density fitting, in SMD's continuum of water at 25 °C, with SMD18's radii for Br and I and at least 2 Å for each metal. Elements past Kr have def2's scalar-relativistic core potentials, and there is no other relativity, no spin–orbit coupling and no counterpoise correction. The second continuum is C-PCM, with 1.2 times the van der Waals radii (1.32 Å for H, and at least 2.4 Å for metals) and no surface tensions. The values in a vacuum are on the same structures. There most ions with two or more negative charges don't bind their last electrons, which only the basis holds in. CCSD(T) is a composite estimate of its basis limit in a vacuum, with ωB97M-V's solvation energy added: Hartree–Fock in quadruple zeta, MP2's correlation extrapolated from triple and quadruple zeta (both by PySCF), and Psi4's DLPNO-CCSD(T) less its local MP2 in triple zeta, with its normal cut-offs, but for a tight one on pairs and looser ones on triples. The bases are jun-cc-pV(n+d)Z for H, B to F and Al to Cl, cc-pwCVnZ for the d block, and aug-cc-pwCVnZ less its highest diffuse shell for the heavier p block, with core potentials from Cu on. The d block's outer cores and the heavier p block's d shells are correlated, and other cores are frozen. On 14 small reactions of ours, the local approximation was 0.014 eV (0.6% of their mean size) from canonical CCSD(T) on average, and at most 0.04 eV (3%), and bound every complex a little too weakly.", "charges_and_bond_orders": "Charges, Wiberg's bond orders (both in intrinsic atomic orbitals) and frontier levels are ωB97M-V's in SMD. Atoms are numbered by their lines in that point's own structure, and angles are in degrees.", "free_energies": "A free energy adds to each method's energy the zero-point and thermal terms of a rigid rotor and harmonic oscillator, with Grimme's free-rotor entropy for soft modes, at 1 mol/L. Each state is the lowest arrangement that was found for it, with no symmetry number or entropy of conformers, so values are for one bond. Changes of conformer and of hydrogen bonds, the moves of protons away from an intermediate's centre or within the reactants' and products' complexes, and a metal's uptake of water are all taken to be fast.", "barriers_and_rates": "The barrier is the largest rise in free energy along the path, from the separate reactants, their complex, or any intermediate that is reached before that rise's top. B3LYP-D4, with estimated thermal terms, judges which minima off the path are so reached. But where such a minimum seemed deep enough to raise the barrier, and its way in lay within about 30 kJ/mol of that top, ωB97M-V at 25 °C settles it for all methods. Every method's barrier is along the path that is lowest by ωB97M-V, which needn't be its own lowest. Rates are Eyring's, with no tunnelling or recrossing. The continuum is that of pure water at 25 °C at every temperature, which is a rough stand-in for a hot or concentrated bath, and its own entropy is counted in the energy. Bringing molecules together costs a gas's entropy here, so a barrier from the separate reactants probably grows too fast with temperature, by roughly 15 kJ/mol in 100 K, and these rates give no reliable activation energy."}, "known_errors": "These calculations missed their check against measurements, in every method. On 31 measured rates of molecules in water, ωB97M-V's barriers are 13 kJ/mol (17%) off on average, which is over a hundredfold in rate. It orders 49 of 53 clearly different pairs of molecules' rates rightly, but its differences are about as far off as the measured ones are large. Against 19 etch rates of Si, Ge and their compounds, each taken as one site's barrier, it's 27 kJ/mol (30%) off, and orders only 16 of 21 clear pairs rightly, so it doesn't predict selectivities. Its 22 activation energies are 30 kJ/mol (51%) too low on average. No molecule tested an oxidation, fluoride's attack on Si, or any bond of Si or Ge but Si–O, and nothing tested HfO₂, ZrO₂, a low-k film or any III–V compound but AlN. For bonds of Ge, ωB97M-V rightly makes SiGe slower than Si in TMAH, but with a barrier 40 kJ/mol (46%) too high. That of Ge in H₂O₂ is 57 (83%) too high, which wrongly makes it slower than Si there, though it really etches far faster. In our oxidations by peroxides, ωB97M-V is on average 14 kJ/mol (about 12% of the barrier) above CCSD(T) at 100 highest saddles whose O–O is over 1.7 Å, by up to 49, but on average level with it at 292 shorter ones. So a barrier with a long O–O is probably too high, and its choice between two mechanisms with unlike O–O lengths is unreliable. The products' complex is the lowest oxidised form that was found, which may lie further steps beyond the last saddle. In our own tests, three new searches in place of the one, with an earlier and less thorough way of following them up, moved 102 barriers by 4 kJ/mol (6%) on average, 13 of them by over 10, and by at most 26. Converging and vibrating the structures again in a triple-zeta basis on every atom moved 21 smaller cases' barriers by 1.2 kJ/mol (1.4%) on average, and by at most 4. The forces leave out the grid's response. Adding it, on a finer grid, moved 34 structures' free energies by 0.3 kJ/mol on average (0.4% of a typical barrier), and by at most 3.", "separate_reactants": {"about": "The zero of every level is the cluster alone at 1 mol/L, and the etchant together with its waters at 1 mol/L, each in the continuum. The etchant's waters are arranged as in a further search, for forms with fewer hydrogen bonds, whose softer vibrations lower the free energy. ", "cluster": {"centre": "Ge2", "centre's_charge": 0.37, "centre's_neighbours": [{"atoms": "Ge2–Si4", "group": "SiH₃, which leaves", "length_ang": 2.404, "bond_order": 0.96, "charge": 0.42}, {"atoms": "Ge2–O1", "group": "OH", "length_ang": 1.852, "bond_order": 0.73, "charge": -0.89, "hydrogen_bonds_accepted": 0, "angle_from_the_leaving_atom": 107}, {"atoms": "Ge2–Si3", "group": "SiH₃", "length_ang": 2.397, "bond_order": 0.97, "charge": 0.44, "angle_from_the_leaving_atom": 113}, {"atoms": "Ge2–Ge5", "group": "GeH₃", "length_ang": 2.45, "bond_order": 0.95, "charge": 0.27, "angle_from_the_leaving_atom": 113}], "highest_filled_eV": -9.115, "lowest_empty_eV": 0.834}, "etchant_with_its_waters": {"molecules": "HO₂⁻ + 3 H₂O", "highest_filled_eV": -8.871, "imaginary_modes_counted_as_real_per_cm": ["54i"]}}, "mechanism": "oxidation in several steps", "lowest_path_found": [{"point": "the reactants' complex", "molecules": "Ge₂Si₂H₉O⁻ + H₂O₂ + 3 H₂O", "free_energy_at_25_C_kJ_per_mol": {"ωB97M-V": 25.2, "PBE0-D3(BJ)": 17.1, "r²SCAN-D4": 13.4, "LC-ωPBE-D3(BJ)": 24.4, "ωB97M-V in C-PCM": 18.8}, "energy_without_thermal_terms_by_ωB97M-V_kJ_per_mol": -45.8, "centre": "Ge2", "centre's_charge": 0.38, "centre's_neighbours": [{"atoms": "Ge2–Si5", "group": "SiH₃, which leaves", "length_ang": 2.407, "bond_order": 0.95, "charge": 0.39}, {"atoms": "Ge2–O1", "group": "O", "length_ang": 1.795, "bond_order": 0.85, "charge": -0.93, "hydrogen_bonds_accepted": 3, "angle_from_the_leaving_atom": 109}, {"atoms": "Ge2–Si3", "group": "SiH₃", "length_ang": 2.405, "bond_order": 0.95, "charge": 0.39, "angle_from_the_leaving_atom": 110}, {"atoms": "Ge2–Ge4", "group": "GeH₃", "length_ang": 2.455, "bond_order": 0.94, "charge": 0.22, "angle_from_the_leaving_atom": 110}]}, {"point": "saddle 1", "what": "Between the two ends of its descents, Si5–O6 forms.", "unstable_mode_per_cm": "35i", "that_mode_mostly_changes": ["Si5–O6"], "free_energy_at_25_C_kJ_per_mol": {"ωB97M-V": 38.8, "PBE0-D3(BJ)": 37.2, "r²SCAN-D4": 32.5, "LC-ωPBE-D3(BJ)": 42.0, "ωB97M-V in C-PCM": 38.3}, "energy_without_thermal_terms_by_ωB97M-V_kJ_per_mol": -34.6, "centre": "Ge2", "centre's_charge": 0.36, "centre's_neighbours": [{"atoms": "Ge2–Si5", "group": "SiH₃, which leaves", "length_ang": 2.403, "bond_order": 0.96, "charge": 0.43}, {"atoms": "Ge2–O1", "group": "OH", "length_ang": 1.846, "bond_order": 0.73, "charge": -0.85, "hydrogen_bonds_accepted": 1, "angle_from_the_leaving_atom": 110}, {"atoms": "Ge2–Si3", "group": "SiH₃", "length_ang": 2.402, "bond_order": 0.96, "charge": 0.42, "angle_from_the_leaving_atom": 110}, {"atoms": "Ge2–Ge4", "group": "GeH₃", "length_ang": 2.449, "bond_order": 0.96, "charge": 0.26, "angle_from_the_leaving_atom": 112}], "other_changing_bonds": [{"atoms": "Si5–O6", "length_ang": 3.167, "bond_order": 0.03}]}, {"point": "intermediate 1", "what": "an intermediate with the bond whole", "molecules": "Ge₂Si₂H₁₁O₃⁻ + 3 H₂O", "free_energy_at_25_C_kJ_per_mol": {"ωB97M-V": 19.8, "PBE0-D3(BJ)": 19.9, "r²SCAN-D4": 14.0, "LC-ωPBE-D3(BJ)": 27.2, "ωB97M-V in C-PCM": 8.6}, "energy_without_thermal_terms_by_ωB97M-V_kJ_per_mol": -61.2, "centre": "Ge2", "centre's_charge": 0.28, "centre's_neighbours": [{"atoms": "Ge2–Si5", "group": "SiH₃(O), which leaves", "length_ang": 2.412, "bond_order": 0.89, "charge": 0.59}, {"atoms": "Ge2–O1", "group": "OH", "length_ang": 1.881, "bond_order": 0.67, "charge": -0.82, "hydrogen_bonds_accepted": 2, "angle_from_the_leaving_atom": 110}, {"atoms": "Ge2–Si3", "group": "SiH₃", "length_ang": 2.404, "bond_order": 0.97, "charge": 0.41, "angle_from_the_leaving_atom": 115}, {"atoms": "Ge2–Ge4", "group": "GeH₃", "length_ang": 2.453, "bond_order": 0.97, "charge": 0.24, "angle_from_the_leaving_atom": 114}]}, {"point": "saddle 2", "what": "Between the two ends of its descents, Ge2–Si5 breaks.", "unstable_mode_per_cm": "38i", "that_mode_mostly_changes": ["Ge2–Si5"], "free_energy_at_25_C_kJ_per_mol": {"ωB97M-V": 40.4, "PBE0-D3(BJ)": 45.5, "r²SCAN-D4": 32.1, "LC-ωPBE-D3(BJ)": 74.4, "ωB97M-V in C-PCM": 24.7}, "energy_without_thermal_terms_by_ωB97M-V_kJ_per_mol": -39.6, "centre": "Ge2", "centre's_charge": 0.1, "centre's_neighbours": [{"atoms": "Ge2–Si5", "group": "SiH₃(O), which leaves", "length_ang": 3.021, "bond_order": 0.25, "charge": 0.91}, {"atoms": "Ge2–O1", "group": "OH", "length_ang": 1.935, "bond_order": 0.65, "charge": -0.85, "hydrogen_bonds_accepted": 1, "angle_from_the_leaving_atom": 104}, {"atoms": "Ge2–Si3", "group": "SiH₃", "length_ang": 2.452, "bond_order": 0.97, "charge": 0.32, "angle_from_the_leaving_atom": 112}, {"atoms": "Ge2–Ge4", "group": "GeH₃", "length_ang": 2.504, "bond_order": 0.95, "charge": 0.16, "angle_from_the_leaving_atom": 141}]}, {"point": "intermediate 2", "what": "an intermediate with the bond broken and nothing in its place", "molecules": "Ge₂SiH₇O⁻ + SiH₄O₂ + 3 H₂O", "free_energy_at_25_C_kJ_per_mol": {"ωB97M-V": -0.4, "PBE0-D3(BJ)": 13.4, "r²SCAN-D4": 6.0, "LC-ωPBE-D3(BJ)": 33.0, "ωB97M-V in C-PCM": -13.7}, "energy_without_thermal_terms_by_ωB97M-V_kJ_per_mol": -76.0, "centre": "Ge2", "centre's_charge": -0.04, "centre's_neighbours": [{"atoms": "Ge2–Si5", "group": "SiH₃(O), which leaves", "length_ang": 4.378, "bond_order": 0, "charge": 1.01}, {"atoms": "Ge2–O1", "group": "OH", "length_ang": 1.971, "bond_order": 0.61, "charge": -0.79, "hydrogen_bonds_accepted": 2, "angle_from_the_leaving_atom": 71}, {"atoms": "Ge2–Si3", "group": "SiH₃", "length_ang": 2.466, "bond_order": 1.0, "charge": 0.31, "angle_from_the_leaving_atom": 154}, {"atoms": "Ge2–Ge4", "group": "GeH₃", "length_ang": 2.525, "bond_order": 0.96, "charge": 0.13, "angle_from_the_leaving_atom": 71}]}, {"point": "saddle 3", "what": "Between the two ends of its descents, Ge2–O7 forms and O6–O7 breaks.", "unstable_mode_per_cm": "354i", "that_mode_mostly_changes": ["O6–O7", "Ge2–O7"], "free_energy_at_25_C_kJ_per_mol": {"ωB97M-V": 44.9, "PBE0-D3(BJ)": 52.4, "r²SCAN-D4": 23.9, "LC-ωPBE-D3(BJ)": 90.5, "ωB97M-V in C-PCM": 31.8}, "energy_without_thermal_terms_by_ωB97M-V_kJ_per_mol": -22.3, "centre": "Ge2", "centre's_charge": 0.02, "centre's_neighbours": [{"atoms": "Ge2–Si5", "group": "SiH₃(O), which leaves", "length_ang": 4.675, "bond_order": 0, "charge": 1.01}, {"atoms": "Ge2–O1", "group": "OH", "length_ang": 1.96, "bond_order": 0.62, "charge": -0.86, "hydrogen_bonds_accepted": 1, "angle_from_the_leaving_atom": 63}, {"atoms": "Ge2–Si3", "group": "SiH₃", "length_ang": 2.466, "bond_order": 0.96, "charge": 0.31, "angle_from_the_leaving_atom": 156}, {"atoms": "Ge2–Ge4", "group": "GeH₃", "length_ang": 2.51, "bond_order": 0.96, "charge": 0.15, "angle_from_the_leaving_atom": 87}, {"atoms": "Ge2–O7", "group": "OH(O)", "length_ang": 2.694, "bond_order": 0.12, "charge": -0.42, "hydrogen_bonds_accepted": 0, "angle_from_the_leaving_atom": 26}], "other_changing_bonds": [{"atoms": "O6–O7", "length_ang": 1.582, "bond_order": 0.89}]}, {"point": "the products' complex", "molecules": "Ge₂SiH₈O₂ + SiH₃O⁻ + 3 H₂O", "free_energy_at_25_C_kJ_per_mol": {"ωB97M-V": -431.7, "PBE0-D3(BJ)": -414.5, "r²SCAN-D4": -430.9, "LC-ωPBE-D3(BJ)": -421.8, "ωB97M-V in C-PCM": -437.6}, "energy_without_thermal_terms_by_ωB97M-V_kJ_per_mol": -512.0, "centre": "Ge2", "centre's_charge": 0.87, "centre's_neighbours": [{"atoms": "Ge2–Si5", "group": "SiH₃(O), which leaves", "length_ang": 4.677, "bond_order": 0, "charge": 1.0}, {"atoms": "Ge2–O1", "group": "OH", "length_ang": 1.813, "bond_order": 0.78, "charge": -0.92, "hydrogen_bonds_accepted": 0}, {"atoms": "Ge2–Si3", "group": "SiH₃", "length_ang": 2.397, "bond_order": 0.96, "charge": 0.43}, {"atoms": "Ge2–Ge4", "group": "GeH₃", "length_ang": 2.45, "bond_order": 0.93, "charge": 0.24}, {"atoms": "Ge2–O10", "group": "OH", "length_ang": 1.833, "bond_order": 0.73, "charge": -0.87, "hydrogen_bonds_accepted": 1}]}], "barrier": {"at_25_C_kJ_per_mol": {"ωB97M-V": 45.3, "PBE0-D3(BJ)": 52.4, "r²SCAN-D4": 32.5, "LC-ωPBE-D3(BJ)": 90.5, "ωB97M-V in C-PCM": 48.3}, "range_over_the_methods_kJ_per_mol": 58.0, "that_range_as_percent_of_ωB97M-V's_barrier": 128, "by_ωB97M-V_it_runs": "from intermediate 2 to saddle 3", "its_parts_by_ωB97M-V_kJ_per_mol": {"energy_in_a_vacuum": 63.8, "the_continuum": -10.1, "zero_point_energy": -7.1, "thermal_enthalpy": 0.8, "minus_T_times_entropy": -2.1}, "the_same_rise_by_the_structures'_B3LYP-D4_kJ_per_mol": 33.9}, "rates": [{"celsius": 25, "barrier_by_ωB97M-V_kJ_per_mol": 45.3, "log10_of_the_rate_per_second_with_1_mol_per_L_of_etchant": {"ωB97M-V": 4.9, "PBE0-D3(BJ)": 3.6, "r²SCAN-D4": 7.1, "LC-ωPBE-D3(BJ)": -3.1, "ωB97M-V in C-PCM": 4.3}, "log10_of_the_dilute_rate_constant_from_the_separate_reactants_by_ωB97M-V_L_per_mol_s": 4.9}, {"celsius": 80, "barrier_by_ωB97M-V_kJ_per_mol": 55.9, "log10_of_the_rate_per_second_with_1_mol_per_L_of_etchant": {"ωB97M-V": 4.6, "PBE0-D3(BJ)": 3.5, "r²SCAN-D4": 6.3, "LC-ωPBE-D3(BJ)": -2.1, "ωB97M-V in C-PCM": 5.4}}], "another_path": {"mechanism": "oxidation in several steps", "points": ["the reactants' complex", "saddle 1", "intermediate 1", {"point": "saddle 4", "what": "Between the two ends of its descents, Ge2–O6 forms, Ge2–Si5 breaks and O6–O7 breaks.", "unstable_mode_per_cm": "454i", "that_mode_mostly_changes": ["O6–O7", "Ge2–O6"], "free_energy_at_25_C_kJ_per_mol": {"ωB97M-V": 49.8, "PBE0-D3(BJ)": 44.1, "r²SCAN-D4": 13.2, "LC-ωPBE-D3(BJ)": 79.3, "ωB97M-V in C-PCM": 38.8}, "energy_without_thermal_terms_by_ωB97M-V_kJ_per_mol": -26.5, "centre": "Ge2", "centre's_charge": 0.3, "centre's_neighbours": [{"atoms": "Ge2–Si5", "group": "SiH₃(O), which leaves", "length_ang": 2.528, "bond_order": 0.65, "charge": 0.72}, {"atoms": "Ge2–O1", "group": "OH", "length_ang": 1.883, "bond_order": 0.67, "charge": -0.85, "hydrogen_bonds_accepted": 1, "angle_from_the_leaving_atom": 123}, {"atoms": "Ge2–Si3", "group": "SiH₃", "length_ang": 2.416, "bond_order": 0.95, "charge": 0.39, "angle_from_the_leaving_atom": 106}, {"atoms": "Ge2–Ge4", "group": "GeH₃", "length_ang": 2.464, "bond_order": 0.95, "charge": 0.22, "angle_from_the_leaving_atom": 112}, {"atoms": "Ge2–O6", "group": "O(O)(Si)", "length_ang": 2.599, "bond_order": 0.17, "charge": -0.58, "hydrogen_bonds_accepted": 1, "angle_from_the_leaving_atom": 40}], "other_changing_bonds": [{"atoms": "O6–O7", "length_ang": 1.623, "bond_order": 0.81}]}, "the products' complex"], "barrier_at_25_C_kJ_per_mol": {"ωB97M-V": 49.8, "PBE0-D3(BJ)": 44.1, "r²SCAN-D4": 32.5, "LC-ωPBE-D3(BJ)": 79.3, "ωB97M-V in C-PCM": 38.8}}, "other_minima": [{"point": "intermediate 3", "what": "an intermediate with the bond broken and nothing in its place", "molecules": "Ge₂SiH₇O⁻ + SiH₆O₃ + 2 H₂O", "free_energy_at_25_C_kJ_per_mol": {"ωB97M-V": 8.3, "PBE0-D3(BJ)": 22.5, "r²SCAN-D4": 16.9, "LC-ωPBE-D3(BJ)": 40.8, "ωB97M-V in C-PCM": -6.0}, "energy_without_thermal_terms_by_ωB97M-V_kJ_per_mol": -68.7, "centre": "Ge2", "centre's_charge": -0.01, "centre's_neighbours": [{"atoms": "Ge2–Si5", "group": "SiH₃(O)(O), which leaves", "length_ang": 4.27, "bond_order": 0, "charge": 0.98}, {"atoms": "Ge2–O1", "group": "OH", "length_ang": 1.956, "bond_order": 0.63, "charge": -0.85, "hydrogen_bonds_accepted": 1, "angle_from_the_leaving_atom": 63}, {"atoms": "Ge2–Si3", "group": "SiH₃", "length_ang": 2.455, "bond_order": 0.99, "charge": 0.33, "angle_from_the_leaving_atom": 156}, {"atoms": "Ge2–Ge4", "group": "GeH₃", "length_ang": 2.516, "bond_order": 0.96, "charge": 0.14, "angle_from_the_leaving_atom": 84}], "imaginary_modes_counted_as_real_per_cm": ["16i"]}, {"point": "intermediate 4", "what": "an intermediate with the bond broken and nothing in its place", "molecules": "Ge₂SiH₇O⁻ + SiH₄O + H₂O₂ + 2 H₂O", "free_energy_at_25_C_kJ_per_mol": {"ωB97M-V": 1.1, "PBE0-D3(BJ)": 11.5, "r²SCAN-D4": 3.0, "LC-ωPBE-D3(BJ)": 34.3, "ωB97M-V in C-PCM": -16.5}, "energy_without_thermal_terms_by_ωB97M-V_kJ_per_mol": -73.9, "centre": "Ge2", "centre's_charge": -0.04, "centre's_neighbours": [{"atoms": "Ge2–Si5", "group": "SiH₃(O), which leaves", "length_ang": 4.462, "bond_order": 0, "charge": 1.01}, {"atoms": "Ge2–O1", "group": "OH", "length_ang": 1.983, "bond_order": 0.61, "charge": -0.83, "hydrogen_bonds_accepted": 1, "angle_from_the_leaving_atom": 56}, {"atoms": "Ge2–Si3", "group": "SiH₃", "length_ang": 2.468, "bond_order": 0.99, "charge": 0.32, "angle_from_the_leaving_atom": 140}, {"atoms": "Ge2–Ge4", "group": "GeH₃", "length_ang": 2.516, "bond_order": 0.97, "charge": 0.14, "angle_from_the_leaving_atom": 68}]}], "ways_into_side_wells": [{"from": "intermediate 2", "to": "intermediate 3", "point": "held point 1", "what": "No lower saddle was found for this part, in which Si5–O9 forms. In its place this is the structure relaxed with Si5–O9 held apart, from which DFT falls to the bonded side when it's let go.", "force_left_on_that_bond_eV_per_ang": 0.07, "free_energy_at_25_C_kJ_per_mol": {"ωB97M-V": 11.8, "PBE0-D3(BJ)": 25.6, "r²SCAN-D4": 19.6, "LC-ωPBE-D3(BJ)": 43.0, "ωB97M-V in C-PCM": -2.9}, "energy_without_thermal_terms_by_ωB97M-V_kJ_per_mol": -58.0, "centre": "Ge2", "centre's_charge": -0.01, "centre's_neighbours": [{"atoms": "Ge2–Si5", "group": "SiH₃(O), which leaves", "length_ang": 4.213, "bond_order": 0, "charge": 0.99}, {"atoms": "Ge2–O1", "group": "OH", "length_ang": 1.954, "bond_order": 0.64, "charge": -0.86, "hydrogen_bonds_accepted": 1, "angle_from_the_leaving_atom": 61}, {"atoms": "Ge2–Si3", "group": "SiH₃", "length_ang": 2.455, "bond_order": 0.99, "charge": 0.33, "angle_from_the_leaving_atom": 156}, {"atoms": "Ge2–Ge4", "group": "GeH₃", "length_ang": 2.513, "bond_order": 0.96, "charge": 0.14, "angle_from_the_leaving_atom": 87}], "other_changing_bonds": [{"atoms": "Si5–O9", "length_ang": 3.368, "bond_order": 0.03}]}, {"from": "intermediate 3", "to": "an intermediate with the bond broken and nothing in its place", "point": "saddle 5", "what": "Between the two ends of its descents, H11 moves from O10 to O1 and H25 moves from O9 to O10.", "unstable_mode_per_cm": "734i", "that_mode_mostly_changes": ["O9–H25", "O1–H11", "O10–H25", "O10–H11"], "free_energy_at_25_C_kJ_per_mol": {"ωB97M-V": 28.8, "PBE0-D3(BJ)": 35.3, "r²SCAN-D4": 25.3, "LC-ωPBE-D3(BJ)": 55.1, "ωB97M-V in C-PCM": 16.7}, "energy_without_thermal_terms_by_ωB97M-V_kJ_per_mol": -38.7, "centre": "Ge2", "centre's_charge": -0.02, "centre's_neighbours": [{"atoms": "Ge2–Si5", "group": "SiH₃(O)(O), which leaves", "length_ang": 4.28, "bond_order": 0, "charge": 1.0}, {"atoms": "Ge2–O1", "group": "OH", "length_ang": 2.004, "bond_order": 0.57, "charge": -0.79, "hydrogen_bonds_accepted": 1, "angle_from_the_leaving_atom": 74}, {"atoms": "Ge2–Si3", "group": "SiH₃", "length_ang": 2.456, "bond_order": 1.0, "charge": 0.33, "angle_from_the_leaving_atom": 83}, {"atoms": "Ge2–Ge4", "group": "GeH₃", "length_ang": 2.518, "bond_order": 0.96, "charge": 0.16, "angle_from_the_leaving_atom": 166}], "other_changing_bonds": [{"atoms": "O1–H11", "length_ang": 1.306, "bond_order": 0.34}, {"atoms": "O9–H25", "length_ang": 1.29, "bond_order": 0.35}, {"atoms": "O10–H11", "length_ang": 1.125, "bond_order": 0.51}, {"atoms": "O10–H25", "length_ang": 1.138, "bond_order": 0.49}]}, {"from": "an intermediate with the bond broken and nothing in its place", "to": "intermediate 4", "point": "saddle 6", "what": "Between the two ends of its descents, Si5–O6 breaks, H11 moves from O8 to O6, H26 moves from O1 to O10 and H27 moves from O10 to O8.", "unstable_mode_per_cm": "552i", "that_mode_mostly_changes": ["O10–H27", "O8–H27"], "free_energy_at_25_C_kJ_per_mol": {"ωB97M-V": 44.6, "PBE0-D3(BJ)": 52.3, "r²SCAN-D4": 36.7, "LC-ωPBE-D3(BJ)": 74.5, "ωB97M-V in C-PCM": 36.5}, "energy_without_thermal_terms_by_ωB97M-V_kJ_per_mol": -31.9, "centre": "Ge2", "centre's_charge": -0.03, "centre's_neighbours": [{"atoms": "Ge2–Si5", "group": "SiH₃(O)(O), which leaves", "length_ang": 4.528, "bond_order": 0, "charge": 1.0}, {"atoms": "Ge2–O1", "group": "OH", "length_ang": 1.963, "bond_order": 0.63, "charge": -0.84, "hydrogen_bonds_accepted": 1, "angle_from_the_leaving_atom": 45}, {"atoms": "Ge2–Si3", "group": "SiH₃", "length_ang": 2.46, "bond_order": 1.0, "charge": 0.32, "angle_from_the_leaving_atom": 134}, {"atoms": "Ge2–Ge4", "group": "GeH₃", "length_ang": 2.537, "bond_order": 0.94, "charge": 0.12, "angle_from_the_leaving_atom": 82}], "other_changing_bonds": [{"atoms": "O1–H26", "length_ang": 1.46, "bond_order": 0.24}, {"atoms": "Si5–O6", "length_ang": 1.947, "bond_order": 0.39}, {"atoms": "O6–H11", "length_ang": 1.448, "bond_order": 0.24}, {"atoms": "O8–H11", "length_ang": 1.06, "bond_order": 0.6}, {"atoms": "O8–H27", "length_ang": 1.155, "bond_order": 0.48}, {"atoms": "O10–H26", "length_ang": 1.053, "bond_order": 0.61}, {"atoms": "O10–H27", "length_ang": 1.274, "bond_order": 0.36}], "other_imaginary_modes_counted_as_real_per_cm": ["18i"]}], "net_reaction": {"about": "That bond's reaction with the neutral reagent, between separate molecules in the continuum with no explicit water, each at 1 mol/L but for water, which is pure. The path's own products may differ from these, as by taking up water. Against eight measured equilibria, ωB97M-V's net reactions are 28 kJ/mol (109%) too favourable for the four in which HF replaces a borate's OH, and 6 (47%) off on average for the rest.", "smiles": "OO + [OH][Ge]([SiH3])([SiH3])[GeH3] >> O + [OH][Ge]([SiH3])([GeH3])[O][SiH3]", "free_energy_at_25_C_kJ_per_mol": {"ωB97M-V": -443.5, "PBE0-D3(BJ)": -420.6, "r²SCAN-D4": -433.5, "LC-ωPBE-D3(BJ)": -436.0, "CCSD(T)": -449.6, "ωB97M-V in C-PCM": -441.6}, "energy_without_thermal_terms_by_ωB97M-V_kJ_per_mol": -457.5}, "other_saddles_or_held_points": {"about": "These are the structures' own B3LYP-D4 energies, with no thermal terms, above the reactants' complex. None is on the paths above.", "list": [{"between": ["the products' complex", "intermediate 2"], "is_a_saddle": true, "energy_kJ_per_mol": 14.4, "changing_bonds_ang": ["Ge–O 2.70", "O–O 1.60"]}, {"between": ["the reactants' complex", "the products' complex"], "is_a_saddle": true, "energy_kJ_per_mol": 70.1, "changing_bonds_ang": ["Ge–Si 2.54", "Ge–O 1.95", "Si–O 2.43", "O–O 1.61"]}]}, "starts_in_the_search": 15213, "series": ["Ge(OH)–SiH₃, with SiH₃ or GeH₃ on the centre, in which what changes is the number of GeH₃ groups on the centre", "Ge(GeH₃)(SiH₃)(OH)–SiH₃ with each etchant"], "structures_ang": {"the separate cluster": ["O 1.771 1.108 -0.641", "Ge 0.287 0.141 -0.099", "Si 0.921 -2.104 -0.653", "Si 0.048 0.493 2.266", "Ge -1.637 0.952 -1.382", "H 1.632 2.059 -0.512", "H 2.165 -2.480 0.067", "H -0.170 -3.029 -0.253", "H 1.152 -2.228 -2.116", "H 1.267 0.031 2.982", "H -0.153 1.938 2.547", "H -1.126 -0.265 2.771", "H -2.907 0.175 -0.982", "H -1.387 0.758 -2.891", "H -1.862 2.452 -1.104"], "the reactants' complex": ["O 0.164 -0.952 0.221", "Ge 0.539 0.382 -0.920", "Si -0.801 0.122 -2.901", "Ge 0.053 2.521 0.183", "Si 2.876 0.277 -1.486", "O -2.271 -1.651 0.238", "O -2.949 -0.381 0.392", "O 1.852 -2.956 0.177", "O 0.270 -0.210 2.700", "O -2.386 0.171 2.980", "H -2.811 -0.176 1.356", "H -0.345 1.065 -3.958", "H -2.240 0.385 -2.637", "H -0.672 -1.264 -3.430", "H 0.914 2.690 1.456", "H 0.352 3.717 -0.749", "H -1.429 2.608 0.606", "H 3.193 -0.942 -2.279", "H 3.268 1.465 -2.293", "H 3.711 0.257 -0.254", "H -1.269 -1.371 0.204", "H 1.196 -2.187 0.168", "H 1.893 -3.254 -0.743", "H 0.270 -0.491 1.718", "H 0.731 0.643 2.715", "H -2.712 -0.508 3.589", "H -1.398 0.040 2.948"], "saddle 1": ["O -1.458 0.107 0.739", "Ge 0.174 -0.613 1.214", "Si -0.349 -2.048 3.068", "Ge 1.675 1.198 1.893", "Si 1.066 -1.894 -0.612", "O -0.513 0.219 -2.364", "O -1.911 0.070 -1.942", "O -0.242 -1.507 -4.271", "O 0.141 2.564 -1.596", "O -1.325 2.843 0.648", "H -1.445 1.096 0.798", "H -0.932 -1.261 4.187", "H 0.885 -2.723 3.551", "H -1.331 -3.088 2.660", "H 1.007 2.097 2.951", "H 2.948 0.576 2.506", "H 2.089 2.065 0.688", "H 0.003 -2.589 -1.378", "H 1.953 -1.115 -1.507", "H 1.906 -2.944 0.038", "H -1.815 0.018 -0.958", "H -0.140 -2.368 -3.841", "H -0.343 -0.843 -3.503", "H -0.103 1.610 -1.917", "H 1.045 2.493 -1.256", "H -0.801 2.812 -0.200", "H -2.181 3.225 0.404"], "intermediate 1": ["O -1.244 0.281 0.194", "Ge 0.357 -0.673 0.454", "Si -0.277 -2.362 2.043", "Ge 1.872 0.905 1.563", "Si 1.184 -1.510 -1.652", "O 0.045 -0.316 -2.619", "O -1.381 -0.523 -2.392", "O -3.384 -0.340 1.727", "O 0.545 2.294 -2.380", "O -0.733 2.959 -0.085", "H -1.083 1.258 0.170", "H -0.671 -1.779 3.353", "H 0.872 -3.278 2.274", "H -1.417 -3.172 1.534", "H 2.450 1.930 0.562", "H 1.140 1.690 2.675", "H 3.059 0.159 2.212", "H 0.469 -2.686 -2.240", "H 2.232 -0.772 -2.435", "H 2.217 -2.371 -0.860", "H -1.497 -0.174 -1.468", "H -3.731 -1.160 1.345", "H -2.607 -0.109 1.156", "H 0.371 1.311 -2.467", "H 1.509 2.371 -2.317", "H -0.089 3.274 0.567", "H -0.207 2.793 -0.911"], "saddle 2": ["O -1.115 0.658 1.300", "Ge 0.413 -0.515 1.119", "Si 0.407 -1.428 3.395", "Ge 2.214 1.173 1.535", "Si -0.467 -2.559 -0.924", "O -0.476 -0.998 -1.632", "O -1.130 -1.007 -2.981", "O 1.535 0.848 -2.240", "O -1.019 1.698 -3.075", "O -2.211 2.111 -0.640", "H -1.791 1.549 0.076", "H 0.238 -0.426 4.495", "H 1.673 -2.163 3.701", "H -0.692 -2.423 3.602", "H 3.590 0.541 1.895", "H 2.518 2.062 0.288", "H 1.927 2.205 2.668", "H -1.422 -2.765 0.191", "H -1.010 -3.368 -2.058", "H 0.863 -3.142 -0.639", "H -1.072 1.205 2.099", "H 1.895 1.289 -1.454", "H 0.972 0.127 -1.883", "H -1.179 -0.017 -3.109", "H -0.066 1.638 -2.850", "H -1.458 1.882 -2.206", "H -3.135 1.823 -0.674"], "intermediate 2": ["O -1.214 -0.491 -0.066", "Ge 0.041 -1.654 0.913", "Si -0.695 -0.922 3.150", "Ge 2.003 -0.067 0.988", "Si 1.534 -0.993 -3.149", "O 0.438 0.209 -2.691", "O -0.871 -0.419 -2.576", "O -3.714 -1.395 0.435", "O 0.697 2.603 -1.296", "O -1.128 2.181 0.716", "H -1.209 0.442 0.252", "H -0.786 0.555 3.395", "H 0.208 -1.443 4.226", "H -2.055 -1.443 3.506", "H 2.684 0.181 -0.393", "H 1.807 1.372 1.563", "H 3.155 -0.662 1.859", "H 1.606 -2.047 -2.116", "H 1.111 -1.570 -4.445", "H 2.806 -0.250 -3.279", "H -1.005 -0.448 -1.547", "H -3.721 -1.580 1.385", "H -2.796 -1.057 0.256", "H 0.621 1.756 -1.788", "H 1.575 2.563 -0.885", "H -0.642 2.173 1.555", "H -0.450 2.406 0.032"], "saddle 3": ["O -1.100 -0.430 1.376", "Ge -1.364 -0.443 -0.566", "Si -3.667 -1.309 -0.395", "Ge -0.357 -2.697 -1.015", "Si 2.836 0.894 0.990", "O 2.500 1.297 -0.606", "O 1.005 0.818 -0.796", "O -0.099 3.165 -0.114", "O -1.384 2.131 2.045", "O 3.232 -0.838 -2.356", "H -0.778 3.476 -0.732", "H -4.212 -1.657 -1.745", "H -4.615 -0.288 0.155", "H -3.880 -2.525 0.455", "H 1.204 -2.652 -1.072", "H -0.759 -3.296 -2.396", "H -0.650 -3.838 0.010", "H 2.657 -0.560 1.210", "H 4.257 1.280 1.169", "H 1.964 1.654 1.914", "H 0.543 1.695 -0.629", "H -1.270 1.152 1.852", "H -0.599 2.858 0.689", "H -0.895 2.287 2.867", "H 2.560 -1.480 -2.075", "H -0.175 -0.643 1.573", "H 3.043 -0.048 -1.809"], "the products' complex": ["O 0.134 1.222 -0.949", "Ge 0.343 -0.458 -1.597", "Si 1.550 -0.230 -3.656", "Ge -1.806 -1.632 -1.521", "Si -2.355 1.319 1.785", "O -0.823 0.910 1.497", "O 3.221 0.561 0.791", "O 0.018 -1.554 1.841", "O 1.401 1.918 2.445", "O 1.505 -1.290 -0.449", "H 2.598 1.038 1.386", "H 0.740 0.561 -4.616", "H 2.838 0.465 -3.401", "H 1.815 -1.574 -4.227", "H -2.408 -1.562 -0.106", "H -2.785 -0.976 -2.515", "H -1.614 -3.110 -1.916", "H -2.478 2.480 2.722", "H -3.141 0.203 2.399", "H -3.088 1.709 0.540", "H 2.653 -0.084 0.314", "H -0.350 -0.621 1.731", "H -0.728 -2.139 1.641", "H 1.482 1.632 3.367", "H -0.262 1.162 -0.027", "H 1.024 -1.505 0.391", "H 0.515 1.553 2.134"], "saddle 4": ["O -1.210 -1.491 0.289", "Ge 0.634 -1.130 0.168", "Si 1.587 -3.274 -0.410", "Ge 1.310 -0.592 2.475", "Si 1.594 0.521 -1.489", "O -0.129 0.889 -1.280", "O -0.722 2.073 -2.218", "O -0.469 2.400 1.040", "O -2.640 0.620 1.290", "O -3.337 1.821 -1.177", "H -1.376 -2.260 0.857", "H 1.340 -3.614 -1.839", "H 3.057 -3.287 -0.183", "H 0.985 -4.351 0.424", "H 1.831 -1.821 3.259", "H 2.432 0.471 2.495", "H 0.105 -0.022 3.256", "H 1.601 0.014 -2.893", "H 2.897 -0.116 -0.979", "H 2.065 1.943 -1.443", "H -0.782 1.589 -3.060", "H -0.770 3.275 0.753", "H -0.308 1.903 0.203", "H -2.153 -0.172 0.950", "H -1.932 1.293 1.389", "H -3.170 1.377 -0.316", "H -2.441 1.939 -1.561"], "intermediate 3": ["O 1.360 1.188 0.236", "Ge -0.523 1.455 0.695", "Si -0.042 2.893 2.626", "Ge -0.786 -0.568 2.169", "Si 0.356 -1.414 -2.343", "O -0.196 -0.275 -3.521", "O -1.632 -0.449 -3.691", "O -2.444 1.604 -2.153", "O 1.390 -2.847 -0.705", "O 2.552 -1.058 0.951", "H 2.101 -0.196 0.696", "H 1.040 2.417 3.547", "H -1.248 3.089 3.491", "H 0.379 4.274 2.227", "H 0.364 -0.871 3.183", "H -2.061 -0.457 3.060", "H -0.974 -1.916 1.409", "H -0.477 -1.109 -1.169", "H 0.086 -2.733 -2.953", "H 1.759 -0.954 -2.353", "H -1.988 0.299 -3.131", "H 1.447 1.281 -0.724", "H -3.369 1.531 -1.867", "H 0.720 -3.333 -0.201", "H 1.816 -2.235 -0.043", "H 2.291 -1.211 1.872", "H -1.922 1.598 -1.309"], "intermediate 4": ["O -0.832 -0.046 -0.050", "Ge -1.847 -1.695 0.374", "Si -3.750 -0.477 1.367", "Ge -0.769 -1.890 2.639", "Si 2.603 -1.485 0.128", "O 0.754 -0.068 -3.073", "O -0.509 0.587 -2.837", "O 2.284 2.337 -0.670", "O 1.602 -0.307 -0.450", "O 0.392 3.076 -2.486", "H 2.181 2.738 0.206", "H -4.599 0.195 0.329", "H -3.433 0.614 2.346", "H -4.693 -1.393 2.088", "H -0.430 -0.541 3.346", "H -1.642 -2.667 3.671", "H 0.586 -2.662 2.649", "H 1.987 -2.828 -0.016", "H 2.928 -1.261 1.559", "H 3.854 -1.427 -0.666", "H -0.240 1.549 -2.750", "H -0.995 0.183 -0.987", "H 1.112 -0.202 -2.157", "H 0.577 -0.241 -0.178", "H 1.072 2.888 -1.787", "H -0.264 3.645 -2.055", "H 2.073 1.380 -0.541"], "held point 1": ["O 1.258 1.141 0.195", "Ge -0.613 1.447 0.667", "Si -0.109 2.911 2.571", "Ge -0.881 -0.550 2.169", "Si 0.272 -1.270 -2.429", "O -0.235 0.045 -3.370", "O -1.645 -0.163 -3.678", "O -2.643 1.696 -2.064", "O 1.650 -3.429 -0.243", "O 2.455 -1.094 0.973", "H 1.996 -0.259 0.659", "H 0.973 2.436 3.493", "H -1.307 3.135 3.441", "H 0.326 4.282 2.150", "H 0.259 -0.832 3.200", "H -2.167 -0.425 3.043", "H -1.057 -1.908 1.427", "H -0.521 -1.320 -1.188", "H 0.113 -2.521 -3.204", "H 1.694 -0.941 -2.203", "H -2.075 0.527 -3.086", "H 1.368 1.324 -0.749", "H -3.539 1.489 -1.753", "H 1.933 -2.579 0.176", "H 2.361 -3.644 -0.863", "H 2.215 -1.166 1.909", "H -2.082 1.667 -1.244"], "saddle 5": ["O 1.630 0.777 0.887", "Ge -0.241 1.493 0.810", "Si -1.191 -0.311 2.179", "Ge 0.063 2.946 2.844", "Si -0.015 -1.575 -2.165", "O -0.377 -0.380 -3.525", "O -1.690 -0.627 -4.097", "O -0.521 2.220 -2.618", "O 0.595 -2.640 -0.763", "O 2.019 -1.623 0.918", "H 1.836 -0.513 0.916", "H -2.461 0.162 2.812", "H -0.328 -0.794 3.303", "H -1.565 -1.542 1.417", "H 1.026 4.143 2.581", "H -1.262 3.617 3.316", "H 0.642 2.272 4.127", "H -1.237 -1.175 -1.415", "H -0.175 -2.755 -3.056", "H 1.275 -0.835 -2.075", "H -2.280 -0.097 -3.529", "H 2.129 1.135 0.137", "H -0.436 1.298 -2.962", "H -0.076 -3.214 -0.362", "H 1.327 -2.118 0.162", "H 1.823 -1.971 1.802", "H -0.508 2.106 -1.644"], "saddle 6": ["O 0.674 -1.706 -0.294", "Ge -1.142 -2.186 -0.866", "Si -1.456 -3.687 1.056", "Ge -2.410 -0.376 0.379", "Si 1.681 1.249 -1.726", "O 1.481 2.829 -0.606", "O 0.562 3.800 -1.174", "O 0.300 2.027 1.455", "O 1.955 -0.350 -2.438", "O 0.869 -0.311 1.786", "H 0.803 2.392 0.597", "H -2.901 -4.014 1.282", "H -0.786 -5.019 0.899", "H -0.956 -3.169 2.372", "H -2.125 1.081 -0.108", "H -3.950 -0.532 0.162", "H -2.272 -0.261 1.933", "H 0.193 1.179 -1.770", "H 2.510 0.871 -0.545", "H 2.286 2.090 -2.797", "H 1.162 4.514 -1.447", "H 1.142 -1.315 -1.065", "H -0.652 2.076 1.256", "H 1.456 -0.519 -3.252", "H 0.228 -0.696 2.406", "H 0.793 -0.879 0.903", "H 0.554 0.910 1.603"]}, "run_times": ["search by a learned potential (OrbMol-v2) plus a model of solvation, 3 runs (27 atoms): 405 to 914 s each on 32 vCPUs (AMD EPYC).", "convergence of saddles, with the descents to their ends, by B3LYP-D4 in C-PCM water, in PySCF, 11 runs (27 atoms): 494 to 2,619 s each on 8 vCPUs (AMD EPYC, Intel Xeon).", "relaxation of the lowest candidates by B3LYP-D4 in C-PCM water, in PySCF, 9 runs (15 to 27 atoms): 137 to 762 s each on 8 vCPUs (AMD EPYC, Intel Xeon).", "vibrations by B3LYP-D4 in C-PCM water, in PySCF, 14 runs (27 atoms): 608 to 1,256 s each on 32 vCPUs (AMD EPYC, Intel Xeon).", "def2-TZVPD single points in PySCF, in four functionals in SMD water, and in ωB97M-V also in C-PCM and a vacuum, 22 runs (3 to 27 atoms): 18 to 1,923 s each on 4 vCPUs (AMD EPYC, Intel Xeon).", "search by a learned potential (OrbMol-v2) plus a model of solvation, 4 runs (12 to 16 atoms): 43 to 329 s each on 16 vCPUs (AMD EPYC).", "vibrations by B3LYP-D4 in C-PCM water, in PySCF, 2 runs (15 to 16 atoms): 187 to 268 s each on 16 vCPUs (AMD EPYC).", "relaxation of the lowest candidates by B3LYP-D4 in C-PCM water, in PySCF, 4 runs (3 to 12 atoms): 17 to 139 s each on 4 vCPUs (AMD EPYC).", "vibrations by B3LYP-D4 in C-PCM water, in PySCF, 4 runs (3 to 12 atoms): 7 to 170 s each on 4 vCPUs (AMD EPYC).", "search by a learned potential (OrbMol-v2) plus a model of solvation, with no result as it stopped with an error: 42 s on 16 vCPUs (Intel Xeon).", "search by a learned potential (OrbMol-v2) plus a model of solvation, 2 runs (3 to 4 atoms): 10 to 60 s each on 4 vCPUs (AMD EPYC)."]}